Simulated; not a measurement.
{"material": "amorphous Hf₅₇Al₄₃ oxide", "nominal_atomic_percent": {"Al": 15.44, "Hf": 20.47, "O": 64.09}, "how_its_cells_were_made": "The learned potential PET-MAD-S 1.6 cooled 6 melts of about 103 atoms (starting temperature 3800 to 4400 K) at 84 to 97 K/ps, with its pressure corrected to DFT's, to 45% of their starting temperature, and then to 300 K in a few ps. VASP, in r²SCAN+rVV10 without spin, then relaxed each glass's atoms and volume at 0 K. Springs kept the hot anions from pairing. So fast a quench leaves more disorder than a real glass has, and the composition may really crystallise or unmix.", "cells": 6, "density": {"method": "The volume that VASP's r²SCAN+rVV10 gave after the learned potential's quench.", "known_error": "It was 4% from the measured density (root mean square) in 45 oxide glasses and dense films.", "g_per_cm3": 7.38}, "thermal_conductivity": {"method": "Calculated by the harmonic theory of Allen and Feldman, in r²SCAN+rVV10 without spin, by our plane-wave PAW DFT code. That relaxed each cell's atoms again at its volume, to 0.003 eV/Å, and found its force constants by perturbation theory, at 500 eV and Γ. They were interpolated to 4×4×4 wavevectors, with the long-ranged forces of the Born charges. A mode's diffusivity sums its couplings to the others by the heat flux, and we gave that sum's delta function a Gaussian's standard deviation of 1.3 meV, which is four spacings of the lower half of the modes. The modes have Bose–Einstein statistics, and the structure is frozen at every temperature. Anharmonicity, the long free paths of sound waves, any electrons' heat and a film's interfaces are left out.", "known_error": "It usually reads low, and it failed its check on films. For about 55 bulk oxide glasses at room temperature, it gave a median 0.8 of the measured value, and 0.65 to 1.1 for eight in ten. About a quarter of those were measured as diffusivities, which we multiplied by our own heat capacities. For 19 oxide and nitride films the median was 0.8 too, but that range was 0.5 to 1.6, and it predicted the changes between one laboratory's films no better than assuming none. In–Zn and In–Ga–Zn oxides read 0.45 to 0.75, and no oxide of Hf or Zr could be checked. Other temperatures are nearly unchecked, and the cold values can be much lower still, as Si₃N₄'s was at 100 K.", "numerical_tests": "In tests on three to fourteen oxide cells each, other k-points, a higher cutoff or HSE06 moved the value at 300 K by under 2%. Twice the atoms moved Al₂O₃'s by 2%, and SiO₂'s by −1 ± 8%. VASP's force constants, with our own sum, agreed within 3% in two cells.", "at_300_k_w_per_m_k": 0.88, "its_standard_error_over_the_cells": 0.01, "by_cell_at_300_k_w_per_m_k": {"1": 0.859, "2": 0.85, "3": 0.847, "4": 0.9, "5": 0.924, "6": 0.899}, "thermal_diffusivity_at_300_k_mm2_per_s": 0.341, "by_temperature_w_per_m_k": {"100 K": 0.372, "150 K": 0.547, "200 K": 0.69, "250 K": 0.799, "300 K": 0.88, "400 K": 0.984, "500 K": 1.04, "600 K": 1.08}}, "minimum_thermal_conductivity": {"method": "Cahill and Pohl's formula, for comparison, with the speeds of sound from Voigt's averages of VASP's r²SCAN+rVV10 elastic constants. For those a learned potential proposed how the ions follow a strain.", "known_error": "For about 75 oxides and nitrides, the value at 300 K was a median 1.0 times the measured one, and 0.7 to 1.6 for eight in ten. Such cells' Young's moduli average about a fifth under the measured ones, so the speeds are probably a tenth low.", "longitudinal_and_transverse_speeds_km_per_s": [5.46, 2.82], "at_300_k_w_per_m_k": 1.1, "at_high_temperature_w_per_m_k": 1.2}, "thermodynamics": {"method": "Our harmonic sums over the same r²SCAN+rVV10 modes of our DFT code, at constant volume.", "known_error": "They weren't checked against measurements. They leave out anharmonicity, expansion, the glass transition and the configurational entropy.", "heat_capacity_j_per_g_k": {"100 K": 0.128, "150 K": 0.202, "200 K": 0.264, "250 K": 0.312, "300 K": 0.349, "400 K": 0.398, "500 K": 0.426, "600 K": 0.444}, "vibrational_entropy_at_300_k_j_per_k_and_mole_of_atoms": 17.4, "zero_point_energy_mev_per_atom": 76.8}, "vibrations": {"method": "Our sums over the same harmonic r²SCAN+rVV10 modes and Allen–Feldman diffusivities of our DFT code, with the cells pooled. A participation ratio is 1 where all atoms share a mode's energy equally.", "known_error": "They weren't checked against measurements. In four cells of various glasses, VASP's wavenumbers agreed within about 5 cm⁻¹ (root mean square). So small a cell describes the lowest band poorly, and overstates a localised mode's participation ratio.", "columns": ["per cent of the modes", "their mean diffusivity in mm²/s", "per cent of the conductivity at 300 K", "their mean participation ratio at Γ", "per cent of the infrared intensity at Γ, by the Born charges of every cell"], "by_wavenumber_per_cm": {"0 to 100": [7.3, 0.567, 16.8, 0.18, 0.9], "100 to 200": [15.3, 0.343, 20.6, 0.25, 4.1], "200 to 300": [13.8, 0.305, 15.4, 0.39, 12.4], "300 to 400": [14.1, 0.328, 15.1, 0.4, 17.3], "400 to 500": [14.1, 0.331, 13.2, 0.38, 21.3], "500 to 600": [12.3, 0.306, 9.0, 0.35, 19.6], "600 to 700": [9.4, 0.288, 5.3, 0.3, 10.8], "700 to 800": [8.1, 0.265, 3.3, 0.25, 7.7], "800 to 900": [4.8, 0.204, 1.2, 0.14, 4.7], "900 to 1000": [0.9, 0.062, 0.1, 0.03, 0.9], "1000 to 1100": [0.1, 0.014, 0.0, 0.02, 0.1]}}, "dielectric_response": {"method": "Perturbation theory in r²SCAN+rVV10 by our DFT code, on a shifted 2×2×2 mesh, with the ions' part from the harmonic modes at Γ. One soft mode can dominate that part in a cell, so these are medians over every cell.", "known_error": "These weren't themselves checked against measurements. In 356 oxide cells both constants were a median 2% above those of a method in VASP, whose static constant erred by about 25% against measured oxides. That one was 1.6 to 1.8 times too high for five of nine films with much La or Zr, and only 0.4 to 0.6 of the four highest measured constants, those of Nb₂O₅, SrTa₂O₆, LaLuO₃ and a bismuth borate.", "electronic_dielectric_constant": 3.85, "static_dielectric_constant": 16.8, "mean_born_charges_e": {"Al": 3.0, "Hf": 4.79, "O": -2.26}}, "run_times": ["r²SCAN+rVV10 relaxation, perturbation theory with a field and Allen–Feldman sums in our DFT code, 6 runs (103 atoms): 632 to 715 s each on 16 vCPUs (AMD EPYC)."]}